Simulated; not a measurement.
{"formula": "BaLaCuTe2Se", "space_group": "Cmcm", "property": "Seebeck coefficient against doping and temperature", "of": {"carriers": "electrons"}, "method": {"name": "Boltzmann equation at a constant relaxation time, on HSE06's bands with spin–orbit coupling, as our own script fitted them to its levels and r²SCAN's", "program": "The DFT code and BoltzTraP2 26.3.1", "known_error": "In our tests on 16 doped crystals with gaps under 1 eV in r²SCAN, it missed 66 measured coefficients by 20 μV/K in the median, and nine in ten by under 70. Our checks add no k-points between the lines that a note describes, so a value can occasionally be off by several times what they show, above all where many bands cross near an edge, as in a supercell."}, "notes": ["Each mass is that of one parabolic band with as many electrons and the same conductivity or Seebeck coefficient.", "The values without an axis are for grains of all orientations side by side.", "While one sign of carrier conducts, the coefficient depends on how the relaxation time changes with energy, and not on its length. The second set of values has scattering in proportion to the density of states, which in doped crystals missed measurements by more, nearly always falling short, and sometimes had the wrong sign.", "The highest power factor is sought among the dopings of 10¹⁷ to 10²¹ per cm³ that give the coefficient the carriers' own sign, and leave the Fermi level within 0.5 eV of the gap.", "Doping only moves the Fermi level in the static crystal's bands, which is crude at 10²¹ per cm³. Phonon drag and polarons are left out, and whether the crystal can be so doped or so heated isn't calculated.", "The remaining notes are on the crystal's structure and ground state.", "r²SCAN+rVV10 puts Cu's and Ag's filled d levels too high, so such a compound's gap is typically 0.6 to 1.1 eV too narrow, and can close.", "With spin–orbit coupling a gap in r²SCAN+rVV10 is usually too narrow, so it needn't be nearer the real one than the gap without."], "caution": "Some of these results are doubtful; see the notes after them.", "structure": {"cell": {"a": 4.448, "b": 14.692, "c": 11.268}, "sites": [["Ba", "4c", 0, 0.272, 0.25], ["La", "4a", 0, 0, 0], ["Cu", "4c", 0, 0.5324, 0.25], ["Te", "8f", 0, 0.3542, 0.5698], ["Se", "4c", 0, 0.9379, 0.25]], "relaxed_in": "r²SCAN+rVV10", "starting_structure": "a calculated one from the Open Quantum Materials Database"}, "values": {"net_doping_per_cm3": [1e+18, 1e+19, 1e+20, 1e+21], "seebeck_coefficient_microvolt_per_K": {"300 K": [-403, -211, -67, null], "600 K": [-492, -296, -123, null], "900 K": [-545, -349, -166, null]}, "seebeck_coefficient_with_scattering_by_density_of_states_microvolt_per_K": {"300 K": [-360, -172, -41, null], "600 K": [-444, -249, -83, null], "900 K": [-493, -297, -118, null]}, "seebeck_coefficient_by_axis_microvolt_per_K": {"a": {"300 K": [-403, -212, -68, null], "600 K": [-493, -298, -125, null], "900 K": [-548, -353, -170, null]}, "b": {"300 K": [-403, -211, -66, null], "600 K": [-490, -295, -120, null], "900 K": [-541, -345, -161, null]}, "c": {"300 K": [-402, -210, -66, null], "600 K": [-490, -294, -120, null], "900 K": [-543, -347, -164, null]}}, "conductivity_over_relaxation_time_1e18_per_ohm_m_s": {"300 K": [0.061, 0.61, 5.8, null], "600 K": [0.059, 0.59, 5.6, null], "900 K": [0.057, 0.56, 5.4, null]}, "conductivity_over_relaxation_time_by_axis_1e18_per_ohm_m_s": {"a": {"300 K": [0.094, 0.94, 9.0, null], "600 K": [0.092, 0.92, 8.9, null], "900 K": [0.089, 0.89, 8.7, null]}, "b": {"300 K": [0.052, 0.52, 4.9, null], "600 K": [0.05, 0.5, 4.7, null], "900 K": [0.048, 0.47, 4.5, null]}, "c": {"300 K": [0.037, 0.36, 3.4, null], "600 K": [0.035, 0.35, 3.3, null], "900 K": [0.033, 0.33, 3.1, null]}}, "undoped_seebeck_coefficient_microvolt_per_K": {"600 K": -219, "900 K": -174}, "undoped_seebeck_coefficient_with_scattering_by_density_of_states_microvolt_per_K": {"600 K": -632, "900 K": -497}, "undoped_seebeck_coefficient_by_axis_microvolt_per_K": {"a": {"600 K": -252, "900 K": -202}, "b": {"600 K": -70, "900 K": -49}, "c": {"600 K": -386, "900 K": -317}}, "undoped_conductivity_over_relaxation_time_1e18_per_ohm_m_s": {"600 K": 2.7e-05, "900 K": 0.0026}, "undoped_conductivity_over_relaxation_time_by_axis_1e18_per_ohm_m_s": {"a": {"600 K": 4.1e-05, "900 K": 0.004}, "b": {"600 K": 2.5e-05, "900 K": 0.0025}, "c": {"600 K": 1.4e-05, "900 K": 0.0014}}, "undoped_carriers_of_each_sign_per_cm3": {"600 K": 280000000000000.0, "900 K": 2.9e+16}, "fermi_level_above_the_conduction_band_bottom_eV": {"300 K": [-0.05, 0.01, 0.15, null], "600 K": [-0.17, -0.04, 0.14, null], "900 K": [-0.3, -0.12, 0.11, null]}, "conductivity_mass_in_electron_masses": {"300 K": [0.46, 0.46, 0.49, null], "600 K": [0.48, 0.48, 0.5, null], "900 K": [0.5, 0.5, 0.52, null]}, "seebeck_mass_in_electron_masses": {"300 K": [0.49, 0.49, 0.49, null], "600 K": [0.49, 0.49, 0.5, null], "900 K": [0.5, 0.5, 0.51, null]}, "highest_power_factor_over_relaxation_time_1e10_W_per_m_K2_s": {"300 K": 3.1, "600 K": 8.5, "900 K": 16}, "doping_at_that_power_factor_per_cm3": {"300 K": 3e+19, "600 K": 8e+19, "900 K": 2e+20}, "seebeck_coefficient_at_that_power_factor_microvolt_per_K": {"300 K": -133, "600 K": -135, "900 K": -133}, "gap_of_these_bands_eV": 1.22}, "ground_state": {"method": "r²SCAN+rVV10", "program": "dft", "energy_above_hull_meV_per_atom": 7, "magnetic_order": "none"}, "notes_on_the_results": {"notes": ["The bands are r²SCAN's, corrected by a fit to HSE06's own levels at 48 k-points. Near the edges the fit misses a point that is left out of it by about 9 meV, on average.", "The bands have a gap of 1.22 eV, against a gap of 0.92 eV in r²SCAN with spin–orbit coupling. HSE06 places f bands only roughly, so these results would be unreliable if the narrow f bands of La lay near a band edge, which this calculation doesn't tell.", "Within 0.3 eV of their bottom, the conduction bands have minima at the zone-boundary point k = (0, 1, 0) (one valley). Here k is in the reciprocal axes of the conventional cell. Valleys with a barrier of under 15 meV between them count as one. Where two bands cross, the interpolation can make the crossing look like a valley.", "The sums count the calculated bands' states within 1.2 eV of the band edges, with BoltzTraP2's limit on the Fermi function's argument (fd._FD_XMAX) set to 60. For the second set, our script finds the mean squared velocity at each energy in bins of 0.005 meV, on up to eight randomly shifted k-meshes.", "BoltzTraP2 interpolated the bands from 288 k-points that symmetry leaves distinct, and misses further points near the edges by about 1 meV. The crystal's lattice planes lie up to 11.3 Å apart, so each k-point near a band edge was put on a line of 12 across the zone, at right angles to those planes. As a check, the sums were repeated with lines of half as many, and with a Fourier series that is smoother from one line to the next, each time with other random shifts. That changes the given tables of Seebeck coefficients and conductivities by 4% or less, with a coefficient's size taken as at least 86 μV/K and at most 500.", "The undoped values hang on the gap, and the coefficient above all on the assumption that electrons and holes have the same relaxation time. At 600 and 900 K they hold only for a perfect crystal, since a real one's defects can outnumber so few carriers. At 300 K so few carriers cross the gap that they aren't given.", "A null Seebeck coefficient at one doping is where the Fermi level would lie over 0.5 eV beyond the gap, which wasn't calculated."]}, "run_times": {"this_property": ["r²SCAN single point, 2 runs (12 atoms): 14 s (24 k-points) and 28 s (120 k-points) on 4 vCPUs (AMD EPYC).", "r²SCAN single point with band energies (12 atoms, 24 k-points, bands at 62 k-points): 13 s on 16 vCPUs (AMD EPYC).", "r²SCAN single point with band energies, 2 runs (12 atoms, 24 k-points): 17 s (bands at 7 k-points) and 23 s (bands at 23 k-points) on 4 vCPUs (AMD EPYC).", "r²SCAN+SOC single point with band energies, 5 runs (12 atoms, 24 k-points): from 10 s (bands at 4 k-points) to 56 s (bands at 83 k-points) on 16 vCPUs (AMD EPYC), summing to 2.5 min.", "Gaussian-process model of a hybrid's correction to the bands, 4 runs: 1 to 2 s each on 4 vCPUs (Intel Xeon), summing to 5 s.", "HSE06+SOC single point with band energies, 4 runs (12 atoms, 12 k-points, light settings): from 83 s (bands at 9 k-points) to 3.0 min (bands at 12 k-points) on 32 vCPUs, summing to 7.7 min.", "r²SCAN+SOC single point with band energies, 2 runs (12 atoms, 24 k-points): 51 s (bands at 81 k-points) and 5.3 min (bands at 82 k-points) on 16 vCPUs (Intel Xeon).", "BoltzTraP2, band interpolation and Boltzmann transport, 3 runs (12 atoms, 9 bands): from 12 s to 15 s (both of those: 288 irreducible k-points) on 4 vCPUs (Intel Xeon), summing to 40 s.", "BoltzTraP2, band interpolation and search for valleys (12 atoms, 9 bands, 131 irreducible k-points): 4 s on 4 vCPUs (Intel Xeon).", "Together these used 6.6 vCPU-hours."]}}